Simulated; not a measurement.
{"formula": "Am4O3Br4", "space_group": "Pmm2", "property": "band gap", "method": {"name": "HSE06, without phonons or spin–orbit coupling", "program": "dft"}, "notes": ["HSE06 exaggerates a metal's splitting of the spins, and can make a half-metal of one that really has no such gap, or no moments.", "The calculation keeps the crystal's symmetry, so it could miss a gap that needs orbitals or charges to order, or atoms to pair.", "The remaining notes are on the crystal's structure and ground state.", "Nearly all the compounds of Am from which the hull is built are copies of like elements' compounds, so a missing competing phase is likelier than usual.", "A partly filled 5f shell has several states in r²SCAN, and a calculation can end in one that is up to 0.1 eV per atom above the lowest, with another gap and another ranking of the magnetic orders. In our tests, r²SCAN's volumes for metals with moments on americium ran from 4 to 15% too large. In our tests against measurement, r²SCAN bound trivalent americium too weakly, by about 0.8 eV for each Am atom, and tetravalent by 0.4. So it can make americium divalent where it really isn't.", "The ground state's moments on americium are the spins alone, without the orbital moments that spin–orbit coupling brings. In trivalent americium, the usual kind, the orbital moment cancels the spin, so americium may really have no moment.", "DFT can miss strong correlation in the 5f bands of americium, so the real states at the Fermi level may be quite different.", "Without a U, r²SCAN+rVV10 can turn an insulating oxide or halide with moments into a metal.", "r²SCAN+rVV10 can give a metal moments that are too large, or that the real one lacks, and can choose the wrong order."], "caution": "Some of these results are doubtful; see the notes after them.", "structure": {"cell": {"a": 3.91, "b": 7.8, "c": 8.052}, "sites": [["Am", "1a", 0, 0, 0], ["Am", "1b", 0, 0.5, 0.0439], ["Am", "2h", 0.5, 0.2478, 0.6949], ["O", "1c", 0.5, 0, 0.8452], ["O", "2g", 0, 0.2777, 0.8563], ["Br", "1a", 0, 0, 0.5039], ["Br", "1b", 0, 0.5, 0.5023], ["Br", "2h", 0.5, 0.2478, 0.2002]], "relaxed_in": "r²SCAN+rVV10", "starting_structure": "a guess, made by putting other elements into another crystal's structure, with its cell estimated from like compounds, by learned potentials and a fit to DFT's volumes"}, "values": {"band_gap_eV": 0.0, "gap_of_one_spin_eV": 4.47}, "ground_state": {"method": "r²SCAN+rVV10", "program": "dft", "energy_above_hull_meV_per_atom": 13, "band_gap_eV": 0.0, "band_gap_with_spin_orbit_eV": 0.0, "magnetic_order": "ferromagnetic", "kind_of_order_is_decided_in_this_method": false}, "notes_on_the_results": {"notes": ["It is a half-metal in HSE06: the minority spin has a gap of 4.47 eV, with the Fermi level about 3.6 eV above the gap's lower edge.", "In r²SCAN+rVV10 it is a half-metal too.", "The remaining notes are on the crystal's structure and ground state.", "The magnetic order is undecided, since the lowest states are too close to rank with confidence.", "Spin–orbit coupling takes the ground state's density of states at the Fermi level from 0.63 to 0.92 per eV per atom. So large a change may come from a sharp peak, and is then unreliable."], "on_the_method": {"known_error": "In our tests HSE06 and r²SCAN disagreed on which magnets are half-metals, as on Co₂MnSi and Co₂FeSi, and we have no test of one spin's gap against measurement."}}, "run_times": {"this_property": ["HSE06 single point with band energies, 2 runs (11 atoms, 72 k-points, bands at 9 k-points, spin-polarised): 9.8 min each on 16 vCPUs (AMD EPYC).", "PBEsol+U single point, 3 runs (11 atoms, 12 k-points, spin-polarised): 17 to 39 s each on 4 vCPUs, summing to 77 s.", "PBEsol+U search for the lowest filling of the orbitals (11 atoms, 12 k-points, spin-polarised, light settings): 87 s on 4 vCPUs (Intel Xeon).", "Together these used 5.4 vCPU-hours."]}}